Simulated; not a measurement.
{"formula": "Ba2Ag4GaSn3", "space_group": "P-4m2", "property": "relaxed structure and formation energy", "method": {"name": "r²SCAN", "program": "dft", "known_error": "On alloys and other crystals with few anions or none in our tests, it missed measured formation enthalpies by 0.05 eV per atom and volumes by 1.5% on average. Its competing phases and elements may have used any of our builds. Put on one zero, their energies agreed within 0.13 meV per atom in nine of ten, but about one magnetic run in fifty ended in another state."}, "notes": ["A learned potential took the relaxation's first steps, and DFT finished it. No distortion of lower symmetry was looked for, except any that an order of spins or orbitals brings, so the crystal may be unstable against one.", "The values with spin–orbit coupling rest on a further run, with no atom moved. All the others leave it out.", "The hull is built from a list of measured and predicted phases of these elements, in the same method. Most of those were relaxed by a learned potential and then loosely by DFT, which in a few left the potential's cell as it was.", "In our tests the cohesive energies of 22 transition metals missed by 0.4 eV per atom on average, and a compound carries its elements' errors in proportion.", "The states at the Fermi level are averaged over about 0.1 eV.", "A label such as Ag1 counts that element's sites, in the structure's order.", "The formation energy is relative to bcc Ba, fcc Ag, α-Ga and grey Sn.", "Our list of phases has no other structure of this formula, so none was compared.", "r²SCAN puts grey tin, the reference for Sn, about 0.1 eV per atom too far below white tin, the metal (against the real difference in Mehl et al., arXiv:2010.07168). So a metal's formation energy can be about 0.1 eV too high for each Sn atom, as our fit to measured intermetallics also finds, with a wide scatter. That changes its energy above the hull only where elemental Sn is a competing phase."], "structure": {"cell": {"a": 4.78, "c": 11.408}, "sites": [["Ba", "2g", 0, 0.5, 0.2489], ["Ag", "1a", 0, 0, 0], ["Ag", "1b", 0.5, 0.5, 0], ["Ag", "2g", 0, 0.5, 0.6258], ["Ga", "1c", 0.5, 0.5, 0.5], ["Sn", "1d", 0, 0, 0.5], ["Sn", "2g", 0, 0.5, 0.8706]], "relaxed_in": "r²SCAN", "before_relaxation": {"source": "a calculated one from the Alexandria database", "space_group": "P-4m2", "cell": {"a": 4.861, "c": 11.31}, "sites": [["Ba", "2g", 0, 0.5, 0.2483], ["Ag", "1a", 0, 0, 0], ["Ag", "1b", 0.5, 0.5, 0], ["Ag", "2g", 0, 0.5, 0.6245], ["Ga", "1c", 0.5, 0.5, 0.5], ["Sn", "1d", 0, 0, 0.5], ["Sn", "2g", 0, 0.5, 0.8716]]}}, "values": {"formation_energy_eV_per_atom": -0.378, "energy_above_hull_meV_per_atom": 46, "cohesive_energy_eV_per_atom": 3.19, "band_gap_eV": 0.0, "states_at_fermi_level_per_eV_per_atom": 0.47, "unenhanced_sommerfeld_coefficient_mJ_per_K2_per_mol_of_atoms": 1.11, "density_g_per_cm3": 7.21, "volume_Å3_per_atom": 26.07, "magnetic_order": "none", "formation_energy_with_spin_orbit_eV_per_atom": -0.378, "band_gap_with_spin_orbit_eV": 0.0, "states_at_fermi_level_with_spin_orbit_per_eV_per_atom": 0.47, "dimensions_of_bonding": 3, "is_polar": false, "nearest_neighbours_Å": {"Ag–Ga": 2.79, "Ag–Sn": 2.79, "Ba–Sn": 3.64}, "neighbours": {"Ba": "6 Sn (4 at 3.64 and 2 at 3.73 Å), 8 Ag (4 at 3.67 and 4 at 3.71 Å) and 2 Ga at 3.73 Å [1 more Sn at 4.32 Å]", "Ag1 and Ag2": "4 Sn at 2.81 Å, 4 Ag at 3.38 Å and 4 Ba at 3.71 Å", "Ag3": "2 Ga at 2.79 Å, 3 Sn at 2.79 Å and 4 Ba at 3.67 Å", "Ga": "4 Ag at 2.79 Å, 4 Sn at 3.38 Å and 4 Ba at 3.73 Å [distorted cuboctahedron]", "Sn1": "4 Ag at 2.79 Å, 4 Ga at 3.38 Å and 4 Ba at 3.73 Å", "Sn2": "5 Ag (1 at 2.79 and 4 at 2.81 Å) and 4 Ba at 3.64 Å [1 more Ba at 4.32 Å]"}, "lowest_mixture_of_other_formulas": [{"formula": "BaAg2Sn2", "space_group": "I4/mmm", "share_of_atoms": 0.375, "formation_energy_eV_per_atom": -0.432, "structure_is_from": "the Materials Project"}, {"formula": "Ba2AgSn3", "space_group": "Fddd", "share_of_atoms": 0.3, "formation_energy_eV_per_atom": -0.662, "structure_is_by_analogy": true}, {"formula": "Ag", "share_of_atoms": 0.2}, {"formula": "BaGa4", "space_group": "I4/mmm", "share_of_atoms": 0.125, "formation_energy_eV_per_atom": -0.509, "structure_is_from": "the Materials Project"}], "energy_above_that_mixture_meV_per_atom": 46}, "notes_on_the_results": {"notes": ["No lower state came from starting with parallel spins."]}, "run_times": {"relaxation_and_ground_state": ["The learned potential PET-MAD, first guess at the structure, which DFT may not use (10 atoms): 15 s on 4 vCPUs (AMD EPYC).", "r²SCAN single point, 5 runs (10 atoms): from 12 s (128 k-points, light settings) to 28 s (384 k-points) on 4 vCPUs (AMD EPYC), summing to 1.7 min.", "r²SCAN relaxation (10 atoms, 144 k-points, 5 steps): 12 s on 16 vCPUs (AMD EPYC).", "r²SCAN single point with band energies (10 atoms, 192 k-points, bands at 104 k-points): 18 s on 16 vCPUs (AMD EPYC).", "r²SCAN single point with density of states (10 atoms, 72 k-points, 576-point k-mesh for the density of states): 32 s on 4 vCPUs (AMD EPYC).", "r²SCAN+SOC single point with density of states (10 atoms, 72 k-points, 576-point k-mesh for the density of states): 35 s on 16 vCPUs (AMD EPYC).", "Together these used 27 vCPU-minutes."]}}